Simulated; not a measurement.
{"formula": "Ni2VS3", "space_group": "P2_1/m", "property": "magnetocrystalline anisotropy and orbital moments", "method": {"name": "r²SCAN with spin–orbit coupling, in the projected form, by second variation, summed by tetrahedra, without the spins' canting", "program": "dft", "known_error": "On 20 ferromagnetic metals in our tests, given their measured structures and orders, it had the measured easy direction for 16 and the anisotropy constant within a factor of two for 10, but another order can reverse its sign. r²SCAN has no unique form for spins that can tilt. On 60 random magnets with small cells, in the DFT code but with smearing, older PAW data and coarser k-meshes, the spin–orbit part in its multicollinear form, which we trust less, differed from the projected form's by a median of 21%, and had the other sign for 6."}, "notes": ["The anisotropy is for 0 K, and includes the dipolar energy. We haven't tested the orbital moments against measurements.", "The remaining notes are on the crystal's structure and ground state.", "Without a U, r²SCAN+rVV10 can turn an insulating sulfide or selenide with moments into a metal, as r²SCAN did GaV₄S₈ in our tests, though most such metals had no gap in HSE06 either."], "caution": "The crystal's structure or ground state is in some doubt; see the notes after the results.", "structure": {"cell": {"a": 6.41, "b": 3.385, "c": 9.054, "beta": 100.91}, "sites": [["Ni", "2e", 0.0749, 0.25, 0.423], ["Ni", "2e", 0.6008, 0.25, 0.0854], ["V", "2e", 0.2206, 0.25, 0.7086], ["S", "2e", 0.5583, 0.25, 0.8308], ["S", "2e", 0.7273, 0.25, 0.4823], ["S", "2e", 0.949, 0.25, 0.1761]], "relaxed_in": "r²SCAN+rVV10", "starting_structure": "a calculated one from the Alexandria database"}, "values": {"anisotropy_constant_MJ_per_m3": 0.28, "anisotropy_energy_meV_per_magnetic_atom": 0.057, "easy_axis": "[0.17 0 1]", "hard_axis": "[1 0 0.05]", "direction_is_clear_of_the_k_point_error": true, "orbital_moments_μB": {"spins along [0.17 0 1]": {"Ni1": 0.035, "Ni2": 0.027, "V": -0.002}, "spins along b": {"Ni1": 0.031, "Ni2": 0.023, "V": -0.007}}}, "ground_state": {"method": "r²SCAN+rVV10", "program": "dft", "energy_above_hull_meV_per_atom": 113, "magnetic_order": "ferrimagnetic", "kind_of_order_is_decided_in_this_method": false}, "notes_on_the_results": {"notes": ["In the calculated order, spins are parallel out to 2.50 Å, and opposed in all of the Ni1–V pairs at 2.58 Å and in all of the Ni2–V pairs at 2.62 Å. An element's sites are numbered as they come in the structure. The real crystal's pattern can be another.", "Spin–orbit coupling is added to the collinear state by second variation. In r²SCAN the spin moments within atomic spheres are Ni1 0.36, Ni2 0.41, V −0.67, S1 0.08, S2 0.07, S3 0.06 μB. The magnetic atoms are taken to be those of Ni1, Ni2 and V.", "The easiest direction is [0.17 0 1]. Spins along b cost 0.057 meV per magnetic atom more, and along [1 0 0.05], the hardest, 0.059. The barrier between the first two is K = 0.284 MJ/m³, to within about 0.042 from the k-points and how they are summed.", "In meV per magnetic atom, the energy along b less that along [0.17 0 1] is made of +0.044 from spin–orbit coupling in second variation with smearing, +0.014 from removing the smearing and −0.001 from the dipolar fields between the atoms (without a sample's shape). Half the change in each element's spin–orbit energy is Ni +0.047, V −0.002, S −0.002. That splits what two elements cause together equally between them, and would add up to the first part if second order were exact.", "Orbital moments are means over a site's atoms, projected on orthogonalised (Löwdin) atomic orbitals, in second variation, and positive where parallel to the atom's spin.", "The dipolar part is summed over the spin density of the run without spin–orbit coupling. It leaves out each atom's field on itself, taking an atom to be all the points that lie nearest to it.", "In its projected form, r²SCAN sees the spin density only along the direction that is being tested, so a tilt of the spins away from that direction has no exchange field. Symmetry lets the spins cant when they lie along some of these directions. The projected form leaves out the energy of that canting, which can exceed the whole anisotropy, and reverse its sign.", "The finest k-mesh has 1,536 points. The directions' energies are summed on it by tetrahedra, which have no smearing but converge more slowly with the k-mesh. The density, the spin and orbital moments and the elements' shares have a Gaussian smearing of 0.1 eV. The PAW data and the cutoff, of 528 eV, are the defaults of the DFT code.", "The remaining notes are on the crystal's structure and ground state.", "DFT often gives a metal weak moments that the real one lacks, so this one's may not be real."]}, "run_times": {"this_property": ["r²SCAN single point (12 atoms, 192 k-points, spin-polarised): 28 s on 8 vCPUs (Intel Xeon).", "NumPy and SciPy, dipolar sum over the spin density: 5 s on 8 vCPUs (Intel Xeon).", "r²SCAN single point with force-theorem magnetic anisotropy, continued from the converged state (12 atoms, 192 k-points, 1,536-point k-mesh for the non-self-consistent bands, spin-polarised): 3.4 min on 8 vCPUs (Intel Xeon).", "Together these used 31 vCPU-minutes."]}}